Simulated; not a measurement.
{"formula": "KUO2(NO3)3", "space_group": "C2/c", "property": "band gap", "method": {"name": "HSE06, without phonons or spin–orbit coupling, but for the values that name the coupling", "program": "dft"}, "notes": ["The nitrate ion also absorbs light near 4.1 eV, by an excitation within the ion, which a band gap leaves out (in water at 303 nm: Holliman et al., 2017, Sci. Rep. 7, 11105).", "The change that spin–orbit coupling makes to the gap is from HSE06 made self-consistent with it.", "Coordinates of k are in the reciprocal axes of the conventional cell."], "values": {"band_gap_eV": 4.79, "gap_type": "direct", "valence_top_at": "zone-boundary point k = (1, 0, 0)", "conduction_bottom_at": "zone-boundary point k = (1, 0, 0)", "least_direct_gap_eV": 4.79, "band_gap_with_spin_orbit_eV": 4.56, "least_direct_gap_with_spin_orbit_eV": 4.56}, "structure": {"cell": {"a": 13.427, "b": 9.836, "c": 7.776, "beta": 115.69}, "sites": [["K", "4c", 0.25, 0.25, 0], ["U", "4e", 0, 0.2299, 0.25], ["N", "4e", 0, 0.5244, 0.25], ["N", "8f", 0.164, 0.0768, 0.5698], ["O", "4e", 0, 0.6474, 0.25], ["O", "8f", 0.0682, 0.455, 0.3902], ["O", "8f", 0.0971, 0.019, 0.4162], ["O", "8f", 0.0981, 0.2313, 0.1552], ["O", "8f", 0.1484, 0.2041, 0.5799], ["O", "8f", 0.2372, 0.0158, 0.6972]], "relaxed_in": "r²SCAN", "starting_structure": "a calculated one from the Materials Project"}, "ground_state": {"method": "r²SCAN", "program": "dft", "energy_above_hull_meV_per_atom": 0, "band_gap_eV": 2.95, "band_gap_with_spin_orbit_eV": 2.67, "magnetic_order": "none"}, "notes_on_the_results": {"notes": ["A uranyl group also absorbs light from about 2.5 eV (Skrodzki et al., 2018, Sci. Rep. 8, 11629), by an excitation within the group, which a band gap leaves out."]}, "run_times": {"this_property": ["HSE06 single point with band energies, 2 runs (32 atoms): 92 s (12 k-points, bands at 1 k-point) and 4.0 min (3×3×3 k-mesh, bands at 6 k-points) on 16 vCPUs (AMD EPYC).", "HSE06+SOC single point with band energies (32 atoms, 12 k-points, bands at 1 k-point): 9.9 min on 32 vCPUs (AMD EPYC).", "Together these used 6.8 vCPU-hours."]}}